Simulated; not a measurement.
{"formula": "C2H6AuO2PS2", "space_group": "P-1", "property": "band gap", "method": {"name": "HSE06, without phonons or spin–orbit coupling, but for the values that name the coupling", "program": "dft", "known_error": ""}, "notes": ["The change that spin–orbit coupling makes to the gap is from HSE06 made self-consistent with it.", "Coordinates of k are in the reciprocal axes of the conventional cell."], "values": {"band_gap_eV": 3.26, "gap_type": "direct", "valence_top_at": "zone-boundary point k = (0.5, 0, 0)", "conduction_bottom_at": "zone-boundary point k = (0.5, 0, 0)", "least_direct_gap_eV": 3.26, "band_gap_with_spin_orbit_eV": 3.08, "least_direct_gap_with_spin_orbit_eV": 3.08}, "structure": {"cell": {"a": 6.832, "b": 9.405, "c": 12.305, "alpha": 106.75, "beta": 98.41, "gamma": 104.28}, "sites": [["Au", "2i", 0.0096, 0.0202, 0.1345], ["Au", "2i", 0.0623, 0.9881, 0.6287], ["H", "2i", 0.0309, 0.5588, 0.1846], ["H", "2i", 0.1293, 0.4181, 0.2284], ["H", "2i", 0.2786, 0.5424, 0.1643], ["H", "2i", 0.227, 0.6882, 0.4061], ["H", "2i", 0.2878, 0.6142, 0.6137], ["H", "2i", 0.3027, 0.8949, 0.4703], ["H", "2i", 0.3532, 0.5768, 0.7466], ["H", "2i", 0.3744, 0.8096, 0.3384], ["H", "2i", 0.3796, 0.3904, 0.0004], ["H", "2i", 0.3854, 0.2029, 0.917], ["H", "2i", 0.4013, 0.2499, 0.0698], ["H", "2i", 0.5462, 0.7009, 0.7023], ["C", "2i", 0.1228, 0.4788, 0.1652], ["C", "2i", 0.3472, 0.7969, 0.4207], ["C", "2i", 0.4098, 0.5985, 0.6728], ["C", "2i", 0.4433, 0.2958, 0.0015], ["P", "2i", 0.1911, 0.7512, 0.9832], ["P", "2i", 0.3221, 0.2974, 0.5618], ["O", "2i", 0.0342, 0.3665, 0.0483], ["O", "2i", 0.3334, 0.6398, 0.9759], ["O", "2i", 0.4759, 0.4694, 0.6115], ["O", "2i", 0.4622, 0.1996, 0.5071], ["S", "2i", 0.0963, 0.2788, 0.4293], ["S", "2i", 0.2371, 0.251, 0.7022], ["S", "2i", 0.2409, 0.8539, 0.8627], ["S", "2i", 0.2497, 0.8888, 0.1505]], "relaxed_in": "r²SCAN+rVV10", "starting_structure": "a measured one from the Crystallography Open Database"}, "ground_state": {"method": "r²SCAN+rVV10", "program": "dft", "energy_above_hull_meV_per_atom": 133, "band_gap_eV": 2.7, "band_gap_with_spin_orbit_eV": 2.52, "magnetic_order": "none"}, "notes_on_the_results": {"notes": ["The conduction bands are as low at a point near k = (0.3, 0.35, 0.03), to within 0.01 eV.", "The remaining notes are on the crystal's structure and ground state.", "Its volume ends 5% smaller than in the measured structure from which it began. The calculation leaves out thermal and zero-point expansion."]}, "run_times": {"this_property": ["HSE06 single point with band energies, 2 runs (56 atoms): 33 s (8 k-points, bands at 1 k-point) and 56 s (12 k-points, bands at 9 k-points) on 32 vCPUs (Intel Xeon).", "HSE06+SOC single point with band energies (56 atoms, 8 k-points, bands at 1 k-point): 2.6 min on 32 vCPUs (Intel Xeon).", "Together these used 2.2 vCPU-hours."]}}